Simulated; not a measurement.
{"formula": "CaMoO4", "space_group": "I4_1/a", "property": "Raman spectrum", "method": {"name": "harmonic modes at Γ, from force constants, Born charges and Raman tensors by perturbation theory in r²SCAN, with Placzek's formula for a powder's areas at 532 nm and 300 K, off resonance", "program": "The DFT code, with our own scripts for the modes, their symmetries and their areas", "known_error": "In our tests on 40 insulators, half of 110 measured Raman lines were met within 1.4%, and nine in ten within 7%; the line of largest area was the one that is measured strongest in 8 of 10 crystals (whose spectra we took from memory), and no efficiency was set against a measured one."}, "notes": ["Strongest means of largest area. Widths aren't calculated, and a narrow line may stand taller.", "The remaining notes are on the crystal's structure and ground state.", "In a wide-gap oxide of Ti, V, Nb, Ta, Mo or W, the gap in r²SCAN is typically 0 to 15% below the measured edge of absorption, by our tests."], "caution": "The crystal's structure or ground state is in some doubt; see the notes after the results.", "structure": {"origin_choice": 2, "cell": {"a": 5.226, "c": 11.383}, "sites": [["Ca", "4a", 0, 0.25, 0.125], ["Mo", "4b", 0, 0.25, 0.625], ["O", "16f", 0.1506, 0.0075, 0.7097]], "relaxed_in": "r²SCAN", "starting_structure": "a measured one from the Crystallography Open Database"}, "values": {"lines_allowed_by_symmetry": 13, "strongest_line_cm-1": 892, "strongest_line_percent_of_area": 37, "strongest_line_efficiency_1e-9_per_cm_per_sr": 450, "total_efficiency_1e-9_per_cm_per_sr": 1200, "lines": [{"frequency_cm-1": 113, "symmetry": "Bg", "area_percent_of_strongest": 25, "kinetic_energy_and_motion": "Mo 73%, O 24%; shifts MoO₄ groups"}, {"frequency_cm-1": 147, "symmetry": "Eg", "area_percent_of_strongest": 11, "kinetic_energy_and_motion": "Mo 62%, O 29%; shifts MoO₄ groups"}, {"frequency_cm-1": 212, "symmetry": "Ag", "area_percent_of_strongest": 11, "kinetic_energy_and_motion": "O 100%; turns MoO₄ groups"}, {"frequency_cm-1": 322, "symmetry": "Ag", "area_percent_of_strongest": 42, "kinetic_energy_and_motion": "O 100%; bends MoO₄ groups"}, {"frequency_cm-1": 329, "symmetry": "Bg", "area_percent_of_strongest": 29, "kinetic_energy_and_motion": "O 96%; bends MoO₄ groups"}, {"frequency_cm-1": 397, "symmetry": "Bg", "area_percent_of_strongest": 11, "kinetic_energy_and_motion": "O 96%; bends MoO₄ groups"}, {"frequency_cm-1": 798, "symmetry": "Eg", "area_percent_of_strongest": 14, "kinetic_energy_and_motion": "O 80%, Mo 20%; stretches Mo–O antisymmetrically"}, {"frequency_cm-1": 892, "symmetry": "Ag", "area_percent_of_strongest": 100, "kinetic_energy_and_motion": "O 100%; stretches Mo–O symmetrically"}], "other_lines_cm-1": [192, 217, 273, 405, 849], "optical_modes_by_where_symmetry_allows_them": {"Raman": "3Ag + 5Bg + 5Eg", "infrared": "4Au + 4Eu", "neither Raman nor infrared": "3Bu"}, "mean_electronic_permittivity": 3.75}, "measured": ["The measured highest Raman-active phonon that isn't an LO mode is 879 cm⁻¹, by Raman scattering, on a single crystal (Frank et al., Crystals, 2019).", "A measured frequency includes anharmonicity, which a harmonic one leaves out, and a mode that the measurement doesn't see can lie higher."], "ground_state": {"method": "r²SCAN", "program": "dft", "energy_above_hull_meV_per_atom": 0, "magnetic_order": "none"}, "notes_on_the_results": {"notes": ["Of the 13 lines, 8 are described in full. What is described has about 90% of the area, and takes in the 8 strongest.", "This crystal's measured lines, matched by symmetry and order, are from Panchal et al. (arXiv:1709.09825).", "A separate calculation of its harmonic spectrum, by frozen waves, found no imaginary mode at its own wavevectors.", "The remaining notes are on the crystal's structure and ground state.", "Learned potentials relaxed some other structures of this formula and put them higher, and DFT didn't calculate them, so one may still be lower."]}, "run_times": {"this_property": ["r²SCAN DFPT Γ-point phonons, permittivity and Born charges with their ground state (12 atoms, 75 k-points): 4.0 min on 16 vCPUs (Intel Xeon).", "r²SCAN DFPT Raman tensors and χ⁽²⁾ with their ground state (12 atoms, 3×3×3 k-mesh, 4×4×4 k-mesh for the field's response in a reduced basis): 3.6 min on 16 vCPUs (Intel Xeon).", "Together these used 2.0 vCPU-hours."]}}